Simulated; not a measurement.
{"formula": "Rh3Zn2Ga", "space_group": "Cmmm", "property": "electric field gradients and quadrupole couplings", "method": {"name": "r²SCAN", "program": "dft", "known_error": "In our tests on 74 crystals, 83 quadrupole couplings of various elements lay typically 10% from the measured ones, and within 25% four times in five, though small ones can be far off."}, "notes": ["The gradients are for atoms at rest. Vzz is the tensor's principal value of largest size. A coupling is the size of eQVzz/h, for the isotope's tabulated quadrupole moment Q (Stone, IAEA, INDC(NDS)-0833, 2021). A site's number counts its element's sites in the structure's order."], "caution": "Some of these results are doubtful; see the notes after them.", "values": {"sites": {"Rh1": {"Vzz_1e21_V_per_m2": 1.44, "asymmetry": 0.1}, "Rh2": {"Vzz_1e21_V_per_m2": -1.06, "asymmetry": 0.21}, "Zn1": {"Vzz_1e21_V_per_m2": -0.57, "asymmetry": 0.95, "isotope": "67Zn", "quadrupole_coupling_size_MHz": 1.69, "highest_NQR_line_MHz": 0.45}, "Zn2": {"Vzz_1e21_V_per_m2": -0.67, "asymmetry": 0.33, "isotope": "67Zn", "quadrupole_coupling_size_MHz": 1.97, "highest_NQR_line_MHz": 0.58}, "Zn3": {"Vzz_1e21_V_per_m2": 0.66, "asymmetry": 0.84, "isotope": "67Zn", "quadrupole_coupling_size_MHz": 1.93, "highest_NQR_line_MHz": 0.525}, "Ga": {"Vzz_1e21_V_per_m2": -0.47, "asymmetry": 0.19, "Vzz_axis": "along c", "isotope": "69Ga", "quadrupole_coupling_size_MHz": 1.93, "highest_NQR_line_MHz": 0.973}}}, "structure": {"cell": {"a": 4.225, "b": 12.677, "c": 5.974}, "sites": [["Rh", "4k", 0, 0, 0.2512], ["Rh", "8n", 0, 0.3317, 0.2543], ["Zn", "2b", 0.5, 0, 0], ["Zn", "2c", 0.5, 0, 0.5], ["Zn", "4i", 0, 0.1666, 0], ["Ga", "4j", 0, 0.1637, 0.5]], "relaxed_in": "r²SCAN", "starting_structure": "a calculated one from the Alexandria database"}, "ground_state": {"method": "r²SCAN", "program": "dft", "energy_above_hull_meV_per_atom": 1, "magnetic_order": "none"}, "notes_on_the_results": {"notes": ["By Löwdin's projections, Ga's p orbital along the axis of Vzz holds 0.85 electrons, and the two across it 0.79 each on average. These counts move charge from anions to cations, so they compare only between sites with like neighbours, and to about 0.03 electron. In our tests an imbalance of under 0.2 electron followed the gradient poorly.", "At Rh1, Rh2, Zn1, Zn2 and Zn3, a coarser mesh of k-points may change the gradient by up to a quarter, or by 0.04 × 10²¹ V/m² where it is small.", "Where the asymmetry is near 1, Vzz's sign and axis say little."]}, "run_times": {"this_property": ["r²SCAN single point with electric field gradients (12 atoms, 1,152 k-points): 21 s on 16 vCPUs (AMD EPYC).", "r²SCAN single point with electric field gradients (12 atoms, 540 k-points): 35 s on 4 vCPUs (AMD EPYC).", "r²SCAN single point (12 atoms, 540 k-points): 53 s on 4 vCPUs (AMD EPYC).", "Together these used 11 vCPU-minutes."]}}